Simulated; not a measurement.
{"formula": "Ag2Au2Zn5", "space_group": "C2/m", "property": "electric field gradients and quadrupole couplings", "method": {"name": "r²SCAN", "program": "dft", "known_error": "These runs use's own PAW data, which differ from the ground state's."}, "notes": ["The gradients are for atoms at rest. Vzz is the tensor's principal value of largest size. A coupling is the size of eQVzz/h, for the isotope's tabulated quadrupole moment Q (Stone, IAEA, INDC(NDS)-0833, 2021). A site's number counts its element's sites in the structure's order.", "Spin–orbit coupling is left out, which can move the gradients at and beside Au. In our tests it moved some heavy elements' by next to nothing, and Bi's in Bi₂Se₃ by over half."], "caution": "Some of these results are doubtful; see the notes after them.", "values": {"sites": {"Ag": {"Vzz_1e21_V_per_m2": 3.13, "asymmetry": 0.51}, "Au": {"Vzz_1e21_V_per_m2": -5.03, "asymmetry": 0.25, "Vzz_axis": "towards a neighbouring Zn", "isotope": "197Au", "quadrupole_coupling_size_MHz": 66.5, "highest_NQR_line_MHz": 33.6}, "Zn1": {"Vzz_1e21_V_per_m2": 3.9, "asymmetry": 0.24, "isotope": "67Zn", "quadrupole_coupling_size_MHz": 11.5, "highest_NQR_line_MHz": 3.41}, "Zn2": {"Vzz_1e21_V_per_m2": 3.04, "asymmetry": 0.33, "isotope": "67Zn", "quadrupole_coupling_size_MHz": 8.95, "highest_NQR_line_MHz": 2.63}, "Zn3": {"Vzz_1e21_V_per_m2": 4.7, "asymmetry": 0.69, "isotope": "67Zn", "quadrupole_coupling_size_MHz": 13.9, "highest_NQR_line_MHz": 3.87}}}, "structure": {"cell": {"a": 22.697, "b": 4.379, "c": 2.879, "beta": 93.83}, "sites": [["Ag", "4i", 0.1086, 0, 0.6646], ["Au", "4i", 0.3324, 0, 0.7996], ["Zn", "2a", 0, 0, 0], ["Zn", "4i", 0.2312, 0, 0.2417], ["Zn", "4i", 0.4469, 0, 0.7721]], "relaxed_in": "r²SCAN", "starting_structure": "a calculated one from the Alexandria database"}, "ground_state": {"method": "r²SCAN", "program": "dft", "energy_above_hull_meV_per_atom": 68, "magnetic_order": "none"}, "notes_on_the_results": {"notes": ["At Au, a coarser mesh of k-points changes the gradient by 7%.", "By Löwdin's projections in the DFT code, Au's d orbitals hold 9.78 electrons, and dxy + dx²−y² − (dxz + dyz)/2 − dz² is +0.02, with z along the axis of Vzz. These counts move charge from anions to cations, so they compare only between sites with like neighbours, and to about 0.03 electron. A positive imbalance makes Vzz more positive, but uneven p orbitals, which aren't counted, often outweigh it.", "The gradient at Au is less sure than the known error says. Those of linear gold(I) were 11 to 38% too small, and those of square-planar gold(III) up to 1.9 mm/s off, most of all where the measured one is near zero.", "At Ag, Zn1, Zn2 and Zn3, a coarser mesh of k-points may change the gradient by up to a quarter, or by 0.04 × 10²¹ V/m² where it is small.", "The remaining notes are on the crystal's structure and ground state.", "The crystal's relaxation began in space group P-1 with 9 atoms in the primitive cell, and ended within 0.03 Å of the higher symmetry of space group C2/m."]}, "run_times": {"this_property": ["r²SCAN single point with electric field gradients (9 atoms, 2,880 k-points): 80 s on 16 vCPUs (Intel Xeon).", "r²SCAN single point with electric field gradients on a coarser k-mesh as a check (9 atoms, 1,440 k-points): 2.3 min on 16 vCPUs (Intel Xeon).", "r²SCAN single point (9 atoms, 720 k-points): 32 s on 16 vCPUs (AMD EPYC).", "Together these used 66 vCPU-minutes."]}}